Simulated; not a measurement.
{"formula": "WSeS", "space_group": "P-6m2", "property": "refractive index and optical absorption", "method": {"name": "r²SCAN+rVV10 by independent particles, moved to HSE06's gap, without excitons, local fields, phonons or spin–orbit coupling", "program": "dft", "known_error": "In our tests on 54 crystals with direct gaps over 1.2 eV, it missed the refractive index measured below the gap by 3% on average, while Abbe numbers were about a quarter too high, and absorption near the edge was often only half the measured."}, "notes": ["Local fields would lower the index and the absorption most for light polarised perpendicular to its layers. In our tests on four layered semiconductors, that index less the one within the layers was 0.2 to 0.6 too high, so a large birefringence may be half the real one, and a small one many times too small or of the wrong sign. If p, d or f levels of W form a band edge, spin–orbit coupling mixes them, which can brighten a weak or forbidden transition, though not one that parity forbids, and can shrink the spread between polarisations.", "The onsets share the error of HSE06's gap. In our tests on 150 semiconductors to which it gave 1 to 4 eV, HSE06 missed the measured gap by 0.3 eV on average, and was up to about 1 eV too narrow in ionic ones.", "The remaining notes are on the crystal's structure and ground state.", "With spin–orbit coupling a gap in r²SCAN+rVV10 is usually too narrow, so it needn't be nearer the real one than the gap without."], "caution": "Some of these results are doubtful; see the notes after them.", "structure": {"cell": {"a": 3.232, "c": 12.826}, "sites": [["W", "1a", 0, 0, 0], ["W", "1d", "1/3", "2/3", 0.5], ["Se", "2g", 0, 0, 0.3682], ["S", "2h", "1/3", "2/3", 0.1203]], "relaxed_in": "r²SCAN+rVV10", "starting_structure": "a calculated one from the Alexandria database"}, "values": {"refractive_index_at_long_wavelengths": 3.41, "electronic_permittivity": 11.6, "refractive_index_at_589_nm": 4.13, "refractive_index_at_589_nm_by_polarisation": {"across c": 4.54, "along c": 3.16}, "birefringence_at_long_wavelengths": 0.697, "birefringence_at_589_nm": 1.373, "abbe_number": null, "onset_of_direct_absorption_at_1_per_μm_eV": 1.99, "onset_above_band_gap_eV": 0.81, "onset_of_direct_absorption_at_10_per_μm_eV": 2.3, "direct_absorption_at_589_nm_per_μm": 6.7, "efficiency_of_an_ideal_solar_cell_0.5_μm_thick_by_direct_absorption_percent": 13.2}, "ground_state": {"method": "r²SCAN+rVV10", "program": "dft", "energy_above_hull_meV_per_atom": 13, "magnetic_order": "none"}, "notes_on_the_results": {"notes": ["Every transition is moved up by 0.28 eV, which makes the least direct gap 1.26 eV, as in HSE06. The band gap in HSE06 is 1.18 eV, and without phonons nothing is absorbed between the two.", "The transition across r²SCAN+rVV10's least direct gap, at K, is weak: its Kane energy 2|p|²/m is 0.04 eV, as a mean over polarisations (0.07 across c and 0.00 along c). The first transition at that point whose mean Kane energy is 1 eV or more lies 0.75 eV higher.", "Direct absorption that is under 1 per μm, but can still matter in a thick piece, begins at the least direct gap of 1.26 eV.", "Some polarisation reaches 1 per μm at 1.99 eV, and at 2.61 eV all of them do, a spread of 0.62 eV. By axis, it is first reached at 1.99 eV across c and 2.61 eV along c.", "Up to 8 eV, the mean ε₂, smoothed, has peaks of 14 at 3.5 eV, 12 at 5.3 eV and 13 at 6.2 eV.", "Light of 589 nm lies above the direct gap, so the index there is the real part of a complex one, which we haven't tested and which can change fast with the wavelength. The mean index rises by 0.3576 from 656 to 486 nm, for an Abbe number of 8.7, which doesn't count, since the crystal absorbs at or near those wavelengths.", "Sunlight (AM1.5G) offers 41.0 mA/cm² above the band gap of 1.18 eV, of which a film 500 nm thick on a mirror, with no reflection at its front, absorbs 16.7 by direct transitions. With only the radiative loss of a perfect absorber with that gap, a film's efficiency would be 13.2%.", "Spin–orbit coupling, which is left out, narrows the least direct gap by 0.30 eV, and may move the onsets by as much. The absorption at 589 nm could then be much stronger. A solar cell's efficiency could be far from this one.", "The remaining notes are on the crystal's structure and ground state.", "The crystal's relaxation began in space group P3m1 with 6 atoms in the primitive cell, and ended within 0.03 Å of the higher symmetry of space group P-6m2.", "At its size, the gap in r²SCAN+rVV10 is typically 20 to 40% too narrow, by our tests, and can be under half the real one."]}, "run_times": {"this_property": ["HSE06 single point with band energies (6 atoms, 243 k-points, bands at 3 k-points): 30 s on 16 vCPUs (AMD EPYC).", "HSE06 single point (6 atoms, 243 k-points): 23 s on 16 vCPUs (AMD EPYC).", "r²SCAN+rVV10 single point with independent-particle optics, 2 runs (6 atoms, 363 k-points): 16 s (1 k-point for the optics, 20 empty bands) and 3.6 min (34 empty bands) on 4 vCPUs (AMD EPYC).", "Together these used 30 vCPU-minutes."]}}